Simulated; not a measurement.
{"formula": "CaSn5Se6", "space_group": "C2/m", "property": "Seebeck coefficient against doping and temperature", "of": {"carriers": "electrons"}, "method": {"name": "Boltzmann equation at a constant relaxation time, on HSE06's bands with spin–orbit coupling, as our own script fitted them to its levels and r²SCAN's", "program": "The DFT code and BoltzTraP2 26.3.1", "known_error": "In our tests on 16 doped crystals with gaps under 1 eV in r²SCAN, it missed 66 measured coefficients by 20 μV/K in the median, and nine in ten by under 70."}, "notes": ["BoltzTraP2 interpolated the bands from 365 k-points that symmetry leaves distinct, and misses further points near the edges by about 2 meV.", "The undoped values hang on the gap, and the coefficient above all on the assumption that electrons and holes have the same relaxation time. At 300 K they hold only for a perfect crystal, since a real one's defects can outnumber so few carriers.", "Each mass is that of one parabolic band with as many electrons and the same conductivity or Seebeck coefficient. Those are of the electrons alone, and count the undoped crystal's own among them.", "The values without an axis are for grains of all orientations side by side. In so low a symmetry the axes are the conductivity's principal ones, which are found anew at each doping and temperature.", "While one sign of carrier conducts, the coefficient depends on how the relaxation time changes with energy, and not on its length. The second set of values has scattering in proportion to the density of states, which in doped crystals missed measurements by more, nearly always falling short, and sometimes had the wrong sign.", "Doping only moves the Fermi level in the static crystal's bands, which is crude at 10²¹ per cm³. Phonon drag and polarons are left out, and whether the crystal can be so doped or so heated isn't calculated."], "caution": "The crystal's structure or ground state is in some doubt; see the notes after the results.", "values": {"net_doping_per_cm3": [1e+18, 1e+19, 1e+20, 1e+21], "seebeck_coefficient_microvolt_per_K": {"300 K": [-326, -184, -82, -24], "600 K": [-354, -301, -147, -47], "900 K": [-46, -284, -197, -69]}, "seebeck_coefficient_with_scattering_by_density_of_states_microvolt_per_K": {"300 K": [-202, -53, -38, 1], "600 K": [-207, -159, -66, -2], "900 K": [-4, -157, -97, -8]}, "seebeck_coefficient_by_axis_microvolt_per_K": {"best conducting": {"300 K": [-325, -181, -77, -29], "600 K": [-343, -295, -142, -55], "900 K": [-6, -271, -193, -77]}, "second": {"300 K": [-326, -188, -85, -25], "600 K": [-339, -307, -153, -50], "900 K": [-44, -284, -205, -73]}, "third": {"300 K": [-328, -183, -85, -15], "600 K": [-386, -302, -148, -33], "900 K": [-108, -302, -194, -53]}}, "conductivity_over_relaxation_time_1e18_per_ohm_m_s": {"300 K": [0.16, 1.4, 11, 72], "600 K": [0.16, 1.2, 11, 69], "900 K": [0.73, 1.3, 9.6, 65]}, "conductivity_over_relaxation_time_by_axis_1e18_per_ohm_m_s": {"best conducting": {"300 K": [0.19, 1.7, 13, 79], "600 K": [0.18, 1.4, 12, 76], "900 K": [0.87, 1.4, 11, 72]}, "second": {"300 K": [0.14, 1.3, 11, 76], "600 K": [0.15, 1.1, 10, 73], "900 K": [0.73, 1.2, 9.6, 69]}, "third": {"300 K": [0.14, 1.3, 10, 60], "600 K": [0.14, 1.1, 9.6, 57], "900 K": [0.58, 1.1, 8.7, 52]}}, "undoped_seebeck_coefficient_microvolt_per_K": {"300 K": 19, "600 K": 15, "900 K": 10}, "undoped_seebeck_coefficient_with_scattering_by_density_of_states_microvolt_per_K": {"300 K": 73, "600 K": 68, "900 K": 28}, "undoped_seebeck_coefficient_by_axis_microvolt_per_K": {"best conducting": {"300 K": 75, "600 K": 58, "900 K": 52}, "second": {"300 K": 73, "600 K": 29, "900 K": 10}, "third": {"300 K": -159, "600 K": -70, "900 K": -55}}, "undoped_conductivity_over_relaxation_time_1e18_per_ohm_m_s": {"300 K": 0.00089, "600 K": 0.099, "900 K": 0.72}, "undoped_conductivity_over_relaxation_time_by_axis_1e18_per_ohm_m_s": {"best conducting": {"300 K": 0.0011, "600 K": 0.12, "900 K": 0.87}, "second": {"300 K": 0.0009, "600 K": 0.099, "900 K": 0.73}, "third": {"300 K": 0.00063, "600 K": 0.076, "900 K": 0.57}}, "undoped_carriers_of_each_sign_per_cm3": {"300 K": 2600000000000000.0, "600 K": 3.8e+17, "900 K": 3.4e+18}, "fermi_level_above_the_conduction_band_bottom_eV": {"300 K": [-0.02, 0.06, 0.18, 0.48], "600 K": [-0.12, 0.0, 0.16, 0.47], "900 K": [-0.16, -0.08, 0.12, 0.46]}, "conductivity_mass_in_electron_masses": {"300 K": [0.18, 0.2, 0.25, 0.39], "600 K": [0.23, 0.24, 0.27, 0.41], "900 K": [0.27, 0.27, 0.29, 0.44]}, "seebeck_mass_in_electron_masses": {"300 K": [0.27, 0.39, 0.62, 0.79], "600 K": [0.49, 0.52, 0.64, 0.79], "900 K": [0.61, 0.61, 0.68, 0.79]}, "highest_power_factor_over_relaxation_time_1e10_W_per_m_K2_s": {"300 K": 7.6, "600 K": 24, "900 K": 43}, "doping_at_that_power_factor_per_cm3": {"300 K": 7e+19, "600 K": 2e+20, "900 K": 3e+20}, "seebeck_coefficient_at_that_power_factor_microvolt_per_K": {"300 K": -97, "600 K": -114, "900 K": -134}, "with_a_coefficient_of_at_least_100_microvolt_per_K": {"highest_power_factor_over_relaxation_time_1e10_W_per_m_K2_s": {"300 K": 7.6}, "doping_at_that_power_factor_per_cm3": {"300 K": 7e+19}, "seebeck_coefficient_at_that_power_factor_microvolt_per_K": {"300 K": -100}}, "gap_of_these_bands_eV": 0.35}, "structure": {"cell": {"a": 7.338, "b": 12.709, "c": 7.345, "beta": 109.46}, "sites": [["Ca", "2a", 0, 0, 0], ["Sn", "2d", 0, 0.5, 0.5], ["Sn", "4g", 0, 0.3305, 0], ["Sn", "4h", 0, 0.1631, 0.5], ["Se", "4i", 0.2458, 0, 0.7501], ["Se", "8j", 0.2461, 0.1648, 0.2457]], "relaxed_in": "r²SCAN+rVV10", "starting_structure": "a calculated one from the Alexandria database"}, "ground_state": {"method": "r²SCAN+rVV10", "program": "dft", "energy_above_hull_meV_per_atom": 54, "magnetic_order": "none"}, "notes_on_the_results": {"notes": ["The bands are r²SCAN's, corrected by a fit to HSE06's own levels at 38 k-points. Near the edges the fit misses a point that is left out of it by about 3 meV, on average.", "The bands have a gap of 0.35 eV, against a gap of 0.22 eV in r²SCAN with spin–orbit coupling. HSE06 was made self-consistent on a thin k-mesh, which can widen a narrow gap by about 0.05 eV.", "Within 0.3 eV of their bottom, the conduction bands have minima at the zone-boundary point k = (0, 1, 0) (one valley), at Γ (one valley, 0.05 eV higher) and at the zone-boundary point k = (0.5, 0.5, −0.5) (2 valleys, 0.10 eV higher). Here k is in the reciprocal axes of the conventional cell. Valleys with a barrier of under 15 meV between them count as one.", "The undoped crystal's own electrons and holes change the coefficient by 10 μV/K or more up to 10¹⁸ per cm³ at 600 K and up to 10¹⁹ at 900 K, and the second set's often at heavier doping and lower temperature too. Those values hang on the gap, and on giving electrons and holes the same relaxation time.", "The highest power factor is sought among the dopings of 10¹⁷ to 10²¹ per cm³ that give the coefficient the carriers' own sign, and leave the Fermi level within 0.5 eV of the gap. At 300 K its coefficient is under 100 μV/K in size, so the carriers' own conduction of heat would leave a poor thermoelectric.", "The remaining notes are on the crystal's structure and ground state.", "In r²SCAN+rVV10, a gap as narrow as this crystal's is often half the real one, or less."]}, "run_times": {"this_property": ["r²SCAN single point, 2 runs (12 atoms): 6 s (3×3×3 k-mesh) and 14 s (5×5×5 k-mesh) on 4 vCPUs (AMD EPYC).", "r²SCAN single point with band energies (12 atoms, 84 k-points, bands at 130 k-points): 18 s on 16 vCPUs (AMD EPYC).", "r²SCAN single point with band energies (12 atoms, 84 k-points, bands at 25 k-points): 16 s on 4 vCPUs (AMD EPYC).", "r²SCAN+SOC single point with band energies, 9 runs (12 atoms, 63 k-points): from 10 s (bands at 8 k-points) to 2.7 min (bands at 72 k-points) on 16 vCPUs, summing to 8.5 min.", "Gaussian-process model of a hybrid's correction to the bands, 3 runs: 1 s each on 4 vCPUs (AMD EPYC), summing to 3 s.", "HSE06+SOC single point with band energies, 4 runs (12 atoms, 18 k-points, light settings): from 1.8 min (bands at 6 k-points) to 2.7 min (bands at 9 k-points) on 32 vCPUs (Intel Xeon), summing to 9.2 min.", "BoltzTraP2, band interpolation and Boltzmann transport (12 atoms, 7 bands, 365 irreducible k-points): 12 s on 4 vCPUs (AMD EPYC).", "BoltzTraP2, band interpolation and search for valleys (12 atoms, 7 bands, 365 irreducible k-points): 9 s on 4 vCPUs (AMD EPYC).", "Together these used 7.3 vCPU-hours."]}}